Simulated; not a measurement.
{"formula": "LaYTe3", "space_group": "Cmcm", "property": "point defect", "of": {"defect": "interstitial Te"}, "method": {"name": "r²SCAN+rVV10 supercell at one k-point, searched from several starting structures in PBEsol, corrected for its size, and set against HSE06's band edges", "program": "VASP 6.6.1, with our DFT code for the band edges and the permittivity, and pydefect 0.10.1 for the correction"}, "notes": ["Charges from 0 to −2 were calculated, in a supercell of 50 atoms whose images lie 10.9 Å apart. There, at one mean-value k-point, away from Γ, VASP relaxed nine defect structures with PBEsol, and then, with r²SCAN+rVV10, the best at each charge that the defect held. A relaxation stops, often at its first step in the second functional, once it is predicted to gain under 4 meV more in the first or 8 meV in the second, and that gain is counted. One that runs out of steps may have up to 50 meV left. The size correction (after Kumagai and Oba) uses a static permittivity of 17 to 20 by axis.", "Only its likeliest places were calculated, so a lower one may have been missed. Only the nearest neighbours are listed, so longer bonds may be left out.", "The remaining notes are on the crystal's structure and ground state.", "With spin–orbit coupling a gap in r²SCAN+rVV10 is usually too narrow, so it needn't be nearer the real one than the gap without."], "caution": "Some of these results are doubtful; see the notes after them.", "values": {"host_band_gap_eV": 0.57, "stable_charges": [0], "further_charges_may_be_stable": true, "transition_levels": [], "formation_energy_with_fermi_level_at_valence_band_top_eV": {"0": 2.04, "-2": 3.38}, "formation_energy_with_fermi_level_in_mid_gap_eV": 2.04, "growth_for_these_energies": {"favours_the_defect": "most", "chemical_potentials_from_elements_at_0_K_eV": {"Te": -0.44}, "in_equilibrium_with": ["solid Y₂Te₃ from the Materials Project", "solid La₃YTe₆ (structure by analogy)", "solid La₆Te₁₁ from our own calculations"]}, "opposite_growth": {"chemical_potentials_from_elements_at_0_K_eV": {"Te": -1.73}, "in_equilibrium_with": ["solid Y₂Te₃ from the Materials Project", "solid Y₃Te₄ (structure by analogy)"], "adds_to_formation_energy_eV": 1.29}}, "structure": {"cell": {"a": 4.362, "b": 14.216, "c": 10.85}, "sites": [["La", "4c", 0, 0.25, 0.25], ["Y", "4a", 0, 0, 0], ["Te", "4c", 0, 0.9134, 0.25], ["Te", "8f", 0, 0.3549, 0.562]], "relaxed_in": "r²SCAN+rVV10", "starting_structure": "a calculated one from the Alexandria database"}, "ground_state": {"method": "r²SCAN+rVV10", "program": "our DFT code", "energy_above_hull_meV_per_atom": 5, "magnetic_order": "none"}, "notes_on_the_results": {"notes": ["Aligned by the mean electrostatic potential, HSE06's valence-band top lies 0.19 eV below r²SCAN+rVV10's, and its conduction-band bottom 0.07 eV above r²SCAN+rVV10's, whose gap is 0.31 eV with the supercell's settings. These values leave out spin–orbit coupling, which narrows the ground state's gap by 0.17 eV. Unless it is said below, a deep level stays put while those edges move, so its depth changes by that edge's shift.", "The defect is neutral at every Fermi level, with no level in the gap. No negative state was found to be stable in the gap (though the crossing (0/−2) lies only 0.10 eV inside the conduction band).", "At a charge of 0, it has 2 Te at 2.77 to 3.27 Å, 2 Y at 2.94 to 3.08 Å and 1 La at 3.25 Å, and one Te atom has moved 1.4 Å away from it.", "At a charge of −2 it or the atoms near it can rearrange, but the best such structure that was found misses being stable by 0.20 eV where it comes nearest: it has 4 Y at 3.22 Å, 4 Te at 3.26 to 3.28 Å and 3 La at 3.45 to 3.88 Å.", "These energies put the crystal 5 meV per atom above its competing phases of other formulas, which is within the functional's error, so it is taken as level with them, which narrows the chemical potentials' range or fixes them. From its element at 0 K, whatever else that would form, it costs 0.44 eV less.", "Much of the conduction-band bottom lies on La, whose 4f levels r²SCAN+rVV10 misplaces, so the defect's levels are less sure than usual. No run was made at a positive charge, since the search stops where PBEsol shows no level of the defect's own for more holes, so such a state isn't ruled out.", "These further numbers aren't settled. At a charge of −1 the search for a trapped hole found one that is bound by 0.18 eV, but only 21% of it lies on its leading atom.", "The remaining notes are on the crystal's structure and ground state.", "In r²SCAN+rVV10, a gap as narrow as this crystal's is often half the real one, or less."], "on_the_method": {"known_error": "This sort of defect wasn't checked systematically, but donors' levels deeper than 0.1 eV were 0.4 eV from measured ones on average, and anion vacancies' 0.6 eV; formation energies were 0.5 eV off for Schottky and Frenkel pairs, nearly all in halides, and a like calculation of neutral oxygen vacancies was 0.8 eV off."}}, "run_times": {"this_property": ["Our DFT code, r²SCAN single point, 2 runs (10 atoms): 12 s (48 k-points) and 18 s (108 k-points) on 4 vCPUs (AMD EPYC).", "Our DFT code, r²SCAN single point with band energies (10 atoms, 80 k-points, bands at 102 k-points): 14 s on 16 vCPUs (AMD EPYC).", "Our DFT code, r²SCAN single point with band energies (10 atoms, 80 k-points, bands at 19 k-points): 16 s on 4 vCPUs (AMD EPYC).", "Our DFT code, HSE06 single point with band energies (10 atoms, 48 k-points, bands at 1 k-point): 4.0 min on 16 vCPUs (AMD EPYC).", "Our DFT code, r²SCAN single point with band energies (10 atoms, 81 k-points, bands at 4 k-points): 12 s on 4 vCPUs (AMD EPYC).", "Our DFT code, r²SCAN DFPT Γ-point phonons, permittivity and Born charges with their ground state (10 atoms, 108 k-points, further k-points of its own for the field's response): 1.9 min on 16 vCPUs (AMD EPYC).", "pydefect, finite-size charge corrections, 8 runs: 2 to 4 s each on 4 vCPUs (AMD EPYC), summing to 21 s.", "Its runs, timed or not, include those on the perfect crystal, and any on an element, but not those behind its hull of competing phases."]}}